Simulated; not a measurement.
{"formula": "Ca2Cu3AgSb4", "space_group": "P-4m2", "property": "relaxed structure and formation energy", "method": {"name": "r²SCAN", "program": "dft", "known_error": "On compounds other than oxides and halides in our tests, it missed measured formation enthalpies by 0.06 eV per atom and volumes by 1.6% on average. Its competing phases and elements may have used any of our builds. Put on one zero, their energies agreed within 0.13 meV per atom in nine of ten, but about one magnetic run in fifty ended in another state."}, "notes": ["A learned potential took the relaxation's first steps, and DFT finished it. No distortion of lower symmetry was looked for, except any that an order of spins or orbitals brings, so the crystal may be unstable against one.", "The values with spin–orbit coupling rest on a further run, with no atom moved. All the others leave it out.", "The hull is built from a list of measured and predicted phases of these elements, in the same method. Most of those were relaxed by a learned potential and then loosely by DFT, which in a few left the potential's cell as it was.", "In our tests the cohesive energies of 22 transition metals missed by 0.4 eV per atom on average, and a compound carries its elements' errors in proportion.", "The states at the Fermi level are averaged over about 0.1 eV.", "A label such as Cu1 counts that element's sites, in the structure's order.", "The formation energy is relative to fcc Ca, fcc Cu, fcc Ag and rhombohedral Sb.", "Our list of phases has no other structure of this formula, so none was compared."], "structure": {"cell": {"a": 4.484, "c": 11.134}, "sites": [["Ca", "2g", 0, 0.5, 0.2379], ["Cu", "1a", 0, 0, 0], ["Cu", "2g", 0, 0.5, 0.6318], ["Ag", "1b", 0.5, 0.5, 0], ["Sb", "1c", 0.5, 0.5, 0.5], ["Sb", "1d", 0, 0, 0.5], ["Sb", "2g", 0, 0.5, 0.8569]], "relaxed_in": "r²SCAN", "before_relaxation": {"source": "a calculated one from the Alexandria database", "space_group": "P-4m2", "cell": {"a": 4.507, "c": 11.276}, "sites": [["Ca", "2g", 0, 0.5, 0.235], ["Cu", "1a", 0, 0, 0], ["Cu", "2g", 0, 0.5, 0.6334], ["Ag", "1b", 0.5, 0.5, 0], ["Sb", "1c", 0.5, 0.5, 0.5], ["Sb", "1d", 0, 0, 0.5], ["Sb", "2g", 0, 0.5, 0.8575]]}}, "values": {"formation_energy_eV_per_atom": -0.419, "energy_above_hull_meV_per_atom": 61, "cohesive_energy_eV_per_atom": 3.31, "band_gap_eV": 0.0, "states_at_fermi_level_per_eV_per_atom": 0.25, "unenhanced_sommerfeld_coefficient_mJ_per_K2_per_mol_of_atoms": 0.6, "density_g_per_cm3": 6.42, "volume_Å3_per_atom": 22.38, "magnetic_order": "none", "formation_energy_with_spin_orbit_eV_per_atom": -0.417, "band_gap_with_spin_orbit_eV": 0.0, "states_at_fermi_level_with_spin_orbit_per_eV_per_atom": 0.26, "dimensions_of_bonding": 3, "is_polar": false, "nearest_neighbours_Å": {"Cu–Sb": 2.51, "Ag–Sb": 2.75, "Ca–Sb": 3.34}, "neighbours": {"Ca": "8 Sb (4 at 3.34 and 4 at 3.68 Å), 6 Cu (2 at 3.47 and 4 at 3.49 Å) and 2 Ag at 3.47 Å [1 more Sb at 4.24 Å]", "Cu1": "4 Sb at 2.75 Å, 4 Ag at 3.17 Å and 4 Ca at 3.47 Å", "Cu2": "5 Sb (1 at 2.51 and 4 at 2.68 Å) and 4 Ca at 3.49 Å", "Ag": "4 Sb at 2.75 Å, 4 Cu at 3.17 Å and 4 Ca at 3.47 Å", "Sb1 and Sb2": "4 Cu at 2.68 Å, 4 Sb at 3.17 Å and 4 Ca at 3.68 Å [distorted cuboctahedron]", "Sb3": "3 Cu (1 at 2.51 and 2 at 2.75 Å), 2 Ag at 2.75 Å and 4 Ca at 3.34 Å"}, "lowest_mixture_of_other_formulas": [{"formula": "CaAgSb", "space_group": "P-62m", "share_of_atoms": 0.3, "formation_energy_eV_per_atom": -0.808, "structure_is_by_analogy": true}, {"formula": "CaCuSb", "space_group": "P6_3/mmc", "share_of_atoms": 0.3, "formation_energy_eV_per_atom": -0.791, "structure_is_by_analogy": true}, {"formula": "Cu", "share_of_atoms": 0.2}, {"formula": "Sb", "share_of_atoms": 0.2}], "energy_above_that_mixture_meV_per_atom": 61}, "notes_on_the_results": {"notes": ["The CaAgSb in the mixture lies 7 meV per atom below a measured form, which is in space group Pnma (COD 1509165).", "No lower state came from starting with parallel spins.", "Its electrons could fill whole bands, but these overlap the next by at least 1.06 eV."]}, "run_times": {"relaxation_and_ground_state": ["The learned potential PET-MAD, first guess at the structure, which DFT may not use (10 atoms): 11 s on 4 vCPUs (Intel Xeon).", "r²SCAN single point, 5 runs (10 atoms): from 21 s (144 k-points, light settings) to 41 s (384 k-points) on 4 vCPUs (Intel Xeon), summing to 2.4 min.", "r²SCAN relaxation (10 atoms, 196 k-points, 5 steps): 11 s on 16 vCPUs (AMD EPYC).", "r²SCAN single point with band energies (10 atoms, 196 k-points, bands at 121 k-points): 16 s on 16 vCPUs (AMD EPYC).", "r²SCAN single point with density of states (10 atoms, 147 k-points, 1,176-point k-mesh for the density of states): 29 s on 16 vCPUs (Intel Xeon).", "r²SCAN+SOC single point with density of states (10 atoms, 147 k-points, 1,176-point k-mesh for the density of states): 59 s on 16 vCPUs (Intel Xeon).", "Together these used 41 vCPU-minutes."]}}